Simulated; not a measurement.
{"formula": "W2TeSe3", "space_group": "P3m1", "property": "effective masses", "method": {"name": "r²SCAN+rVV10 without spin–orbit coupling or phonons, as the bare bands' conductivity masses, averaged over each edge's carriers at 300 K", "program": "The DFT code and BoltzTraP2 26.3.1", "known_error": "In our tests against HSE06 with spin–orbit coupling, r²SCAN's mean masses were 8% off for the electrons of 12 semiconductors and 13% off for the holes of nine, which were mostly too light."}, "notes": ["A carrier's mass is the harmonic mean over directions.", "The distance to the next band is the least at one k-point, among the states within 0.1 eV of the edge.", "Spin–orbit coupling on its heavy atoms can change the masses markedly.", "The remaining notes are on the crystal's structure and ground state.", "Without spin–orbit coupling, a narrow gap in r²SCAN+rVV10 of a compound of Sb, Te, Hg or Tl can be too wide as well as too narrow."], "caution": "The crystal's structure or ground state is in some doubt; see the notes after the results.", "structure": {"cell": {"a": 3.356, "c": 13.418}, "sites": [["W", "1a", 0, 0, 0], ["W", "1b", "1/3", "2/3", 0.4844], ["Te", "1a", 0, 0, 0.6248], ["Se", "1a", 0, 0, 0.3627], ["Se", "1b", "1/3", "2/3", 0.1227], ["Se", "1b", "1/3", "2/3", 0.8774]], "relaxed_in": "r²SCAN+rVV10", "starting_structure": "a calculated one from the Alexandria database"}, "values": {"electron_mass_mₑ": 0.5, "electron_masses_by_direction_mₑ": {"in the ab plane": 0.36, "along c": 2.6}, "electron_density_of_states_mass_mₑ": 1.9, "effective_density_of_conduction_states_at_300_K_per_cm3": 6.4e+19, "conduction_bottom_at": "K", "distance_to_the_next_conduction_band_eV": 0.49, "hole_mass_mₑ": 1.1, "hole_masses_by_direction_mₑ": {"in the ab plane": 0.84, "along c": 2.3}, "hole_density_of_states_mass_mₑ": 1.1, "effective_density_of_valence_states_at_300_K_per_cm3": 2.7e+19, "valence_top_at": "Γ", "distance_to_the_next_valence_band_eV": 0.37}, "ground_state": {"method": "r²SCAN+rVV10", "program": "dft", "energy_above_hull_meV_per_atom": 32, "magnetic_order": "none"}, "notes_on_the_results": {"notes": ["The remaining notes are on the crystal's structure and ground state.", "Learned potentials relaxed some other structures of this formula and put them higher, and DFT didn't calculate them, so one may still be lower."]}, "run_times": {"this_property": ["r²SCAN+rVV10 single point with band energies, 3 runs (6 atoms, 225 k-points): from 8 s (bands at 1 k-point) to 20 s (bands at 140 k-points) on 4 vCPUs (AMD EPYC), summing to 43 s.", "r²SCAN+rVV10 single point with band energies, 4 runs (6 atoms, 225 k-points): from 11 s (bands at 256 k-points) to 14 s (bands at 320 k-points) on 16 vCPUs (AMD EPYC), summing to 50 s.", "BoltzTraP2, band interpolation and Boltzmann transport (6 atoms, 3 bands, 628 irreducible k-points): 36 s on 4 vCPUs (AMD EPYC).", "Together these used 19 vCPU-minutes."]}}